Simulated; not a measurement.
{"formula": "Fr4VS4", "space_group": "P4_2/nmc", "property": "refractive index and optical absorption", "method": {"name": "r²SCAN+rVV10 by independent particles, moved to HSE06's gap, without excitons, local fields, phonons or spin–orbit coupling", "program": "dft", "known_error": "We have no test on magnets, and in our tests on 54 other crystals with direct gaps over 1.2 eV, it missed the refractive index measured below the gap by 3% on average."}, "notes": ["Spin–orbit coupling, which is left out, may change the gap and this spectrum.", "HSE06 can open a false gap in a magnetic chalcogenide, pnictide or intermetallic compound of V, Cr, Fe, Co or Ni that is really a metal, or make a real gap far too wide: in one of our tests three times the measured one.", "The onsets share the error of HSE06's gap. In our tests on 44 magnetic insulators of 3d metals, HSE06 missed the measured gap, mostly an edge of absorption, by 0.7 eV on average, and was usually too wide.", "The remaining notes are on the crystal's structure and ground state.", "Nearly all the compounds of Fr from which the hull is built are copies of like elements' compounds, so a missing competing phase is likelier than usual.", "r²SCAN+rVV10 can choose the wrong magnetic order, or give one to a crystal that really has none."], "caution": "Some of these results are doubtful; see the notes after them.", "structure": {"origin_choice": 2, "cell": {"a": 9.643, "c": 7.259}, "sites": [["Fr", "8g", 0.25, 0.0339, 0.6059], ["V", "2a", 0.75, 0.25, 0.75], ["S", "8g", 0.25, 0.5559, 0.0836]], "relaxed_in": "r²SCAN+rVV10", "starting_structure": "a guess, made by putting other elements into another crystal's structure, with its cell estimated from like compounds, by learned potentials and a fit to DFT's volumes"}, "values": {"refractive_index_at_long_wavelengths": 1.99, "electronic_permittivity": 3.94, "refractive_index_at_589_nm": 1.95, "refractive_index_at_589_nm_by_polarisation": {"across c": 2.01, "along c": 1.84}, "birefringence_at_long_wavelengths": 0.017, "birefringence_at_589_nm": 0.171, "abbe_number": null, "onset_of_direct_absorption_at_1_per_μm_eV": 2.01, "onset_above_band_gap_eV": 0.18, "onset_of_direct_absorption_at_10_per_μm_eV": 2.07, "direct_absorption_at_589_nm_per_μm": 12, "efficiency_of_an_ideal_solar_cell_0.5_μm_thick_by_direct_absorption_percent": 10.3}, "ground_state": {"method": "r²SCAN+rVV10", "program": "dft", "energy_above_hull_meV_per_atom": 0, "magnetic_order": "ferromagnetic", "kind_of_order_is_decided_in_this_method": false}, "notes_on_the_results": {"notes": ["Every transition is moved up by 1.57 eV, which makes the least direct gap 2.01 eV, as in HSE06. The band gap in HSE06 is 1.83 eV, and without phonons nothing is absorbed between the two.", "The transition across r²SCAN+rVV10's least direct gap, at Γ, is forbidden or nearly so: its Kane energy 2|p|²/m is under 0.01 eV. The first transition at that point whose mean Kane energy is 1 eV or more lies 2.41 eV higher. But absorption is strong just above that gap, so the transition across the least direct gap doesn't describe the edge.", "Up to 9 eV, the mean ε₂, smoothed by 0.1 eV, has 7 peaks, of which the lowest in energy and the most prominent are 0.94 at 2.1 eV, 1.5 at 3.7 eV, 3.4 at 4.7 eV and 4.9 at 7.0 eV.", "Light of 589 nm lies above the direct gap, so the index there is the real part of a complex one, which we haven't tested and which can change fast with the wavelength. The mean index doesn't rise from 656 nm to 486, where it is 2.14 and 2.13, so it has no Abbe number.", "Sunlight (AM1.5G) offers 18.9 mA/cm² above the band gap of 1.83 eV, of which a film 500 nm thick on a mirror, with no reflection at its front, absorbs 7.4 by direct transitions. With only the radiative loss of a perfect absorber with that gap, a film's efficiency would be 10.3%. That is as uncertain as the absorption near the edge.", "The shift exceeds the gap that it corrects, so the strength of the absorption near the edge is uncertain. Where that absorption is strong, the index is uncertain too, even at long wavelengths. In a magnet one shift for all transitions is crude, and those within an ion's own shell, which colour many such crystals, are missing.", "The remaining notes are on the crystal's structure and ground state.", "The magnetic order is undecided, since the lowest states are too close to rank with confidence.", "The gap depends on the order: in r²SCAN+rVV10 and on the same k-points, another state, with opposed spins and no net moment, has a gap that is 0.18 eV wider.", "Calculated moments can open a gap as narrow as this crystal's in one that is really a metal, as r²SCAN's do in TaSe₂, though a real gap may also be wider."]}, "run_times": {"this_property": ["HSE06 single point with band energies (18 atoms, 8 k-points, bands at 1 k-point, spin-polarised): 23 s on 32 vCPUs (Intel Xeon).", "r²SCAN+rVV10 single point with independent-particle optics, 2 runs (18 atoms, 64 k-points, spin-polarised): 2.1 min (1 k-point for the optics, 35 empty bands) and 21 min (124 empty bands, k·p interpolation between the k-points) on 16 vCPUs (Intel Xeon).", "Together these used 6.4 vCPU-hours."]}}